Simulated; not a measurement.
{"formula": "Er2Si2O7", "space_group": "C2/m", "property": "dielectric response", "method": {"name": "r²SCAN perturbation theory, at 0 K", "program": "our DFT code", "known_error": "In our tests against measurements, in r²SCAN, electronic permittivities of main-group and closed-shell compounds were typically 4% too high (65 crystals), and static ones under 20 were 4% off (85, mostly measured at room temperature); in oxides with 4f in the core, three electronic ones were within 7% and four static ones under 30 were 1 to 22% off."}, "notes": ["The indices and the reflectance, at normal incidence, hold well below the gap and above the vibrations, and the polarisability is by Clausius and Mossotti's relation. A single permittivity is a mean over directions, and the single index and the reflectance follow from the mean electronic permittivity. The principal indices are listed lowest first, and the birefringence is their spread.", "Tensors have x along a and y in the plane of a and b, and a Born tensor is that of the atom at its site's listed position, with a row for each direction of the field. An element's sites are numbered in the structure's order.", "The listed frequencies are harmonic, at Γ and transverse, with each degenerate set given once. Stability away from Γ wasn't calculated.", "The remaining notes are on the crystal's structure and ground state.", "Er is calculated as trivalent, with its 4f electrons held in the core, so their moment and levels are left out. Its PAW file is pslibrary's, regenerated with an added f projector that was set by agreement with VASP.", "The gap in r²SCAN is usually too narrow, but the 4f levels that are left out, above all Pr's and Tb's, can really lie inside a wide gap, and make the real one narrower still."], "values": {"static_permittivity": 8.45, "electronic_permittivity": 3.05, "ionic_permittivity": 5.4, "refractive_index": 1.75, "principal_refractive_indices": [1.713, 1.756, 1.773], "birefringence": 0.06, "reflectance_below_the_gap": 0.074, "electronic_polarisability_Å3_per_formula_unit": 13.6, "static_permittivity_tensor": [[9.1, 0, -0.34], [0, 8.32, 0], [-0.34, 0, 7.94]], "electronic_permittivity_tensor": [[3.13, 0, 0.04], [0, 3.08, 0], [0.04, 0, 2.94]], "born_charges_e": [{"site": "Er", "mean": 3.7, "tensor": [[3.97, 0, 0.15], [0, 3.86, 0], [0.17, 0, 3.27]]}, {"site": "Si", "mean": 3.47, "tensor": [[3.57, 0, -0.04], [0, 3.26, 0], [-0.1, 0, 3.59]]}, {"site": "O1", "mean": -1.98, "tensor": [[-3.27, 0, 0.56], [0, -1.23, 0], [0.51, 0, -1.44]]}, {"site": "O2", "mean": -2.09, "tensor": [[-1.67, 0, -0.64], [0, -2.09, 0], [-0.56, 0, -2.52]]}, {"site": "O3", "mean": -2.05, "tensor": [[-2.12, 0.11, 0.13], [0.21, -2.21, 0.72], [0.12, 0.69, -1.81]]}], "infrared_active_frequencies_cm-1": [138, 163, 208, 222, 250, 307, 381, 468, 493, 494, 566, 847, 888, 911, 1093], "permittivity_that_each_adds": [0.46, 0.3, 1.11, 0.2, 0.88, 0.63, 0.14, 0.22, 0.52, 0.12, 0.06, 0.1, 0.28, 0.3, 0.09], "other_optical_frequencies_cm-1": [89, 148, 162, 199, 275, 356, 370, 411, 430, 481, 519, 665, 921, 922, 950], "highest_polar_longitudinal_frequency_cm-1": 1159}, "structure": {"cell": {"a": 6.809, "b": 8.89, "c": 4.724, "beta": 101.92}, "sites": [["Er", "4g", 0, 0.3069, 0], ["Si", "4i", 0.2195, 0, 0.4122], ["O", "2c", 0, 0, 0.5], ["O", "4i", 0.3826, 0, 0.7155], ["O", "8j", 0.2366, 0.1505, 0.2209]], "relaxed_in": "r²SCAN", "starting_structure": "a calculated one from the Materials Project"}, "ground_state": {"method": "r²SCAN", "program": "our DFT code", "energy_above_hull_meV_per_atom": 0, "magnetic_order_without_4f_moments": "none"}, "notes_on_the_results": {"notes": ["Of the 5.40 that the ions add to the mean permittivity, 1.11 comes from the vibration at 208 cm⁻¹ (kinetic energy 44% O, 33% Er and 23% Si), 0.88 from that at 250 cm⁻¹ (61% O, 24% Er and 15% Si) and 0.63 from that at 307 cm⁻¹ (71% O, 17% Er and 12% Si). The lowest vibration that adds 0.1 or more is at 138 cm⁻¹ (82% O and 11% Er), and adds 0.46. The polar vibrations' mean frequency, weighted by what each adds and taken over inverse squares, is 243 cm⁻¹.", "The lowest optical vibration's kinetic energy is 95% Er, and the highest one's 87% O and 13% Si.", "The structure's symmetry forbids piezoelectricity."]}, "run_times": {"this_property": ["Our DFT code, r²SCAN DFPT Γ-point phonons, permittivity and Born charges with their ground state (11 atoms, 75 k-points): 2.2 min on 16 vCPUs (AMD EPYC)."]}}